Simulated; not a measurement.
{"series": "the O vacancy + H₂ → 2 H on its cations, at the vacancy that O101 leaves in a stack of amorphous Al₂O₃ on amorphous InGa₃Zn₂O₈, and in stacks made from the same glass, by the channel's share of In among In and Ga", "what_changes": "the channel's share of In among In and Ga, and with it the glass's own bonds and built-in field, as it rearranged when its cations were replaced. So a change between members is partly an accident of this small cell, and needn't have the sign of the mean over a film", "about": "These values are gathered from the members' own records, and the series may have further members that aren't given here. A pair of members is compared in the methods that have both. The methods disagree on it if two put it in opposite orders, each by more than any stated margin, and it's otherwise too close to tell if one is within that margin. Signs are counted likewise. A percentage is null where the mean size is within the margin. Agreement between methods doesn't show that they're right.", "quantities": [{"quantity": "the barrier from the start, in eV", "methods_and_checks": ["Plane-wave PAW DFT, with waves that fade out about a cutoff of 510 eV and end at 561, the one k-point (¼, ¼, ¼) and 0.01 eV of Gaussian smearing. A learned potential proposed each route, and r²SCAN and HSE06 each relaxed its ends and its elastic band, unless a member's note says otherwise. The other hybrids are single points on HSE06's path, and the other functionals on r²SCAN's. Each member has its own lowest route, so the partner atoms can differ, as well as what the series changes. A route has a start and an end. Each is this route's own local minimum, with the reactants or the products side by side, and their lowest form can lie well under it. A site alone was relaxed once from the clean stack's structure, with no search for lower forms. Against 10 measured activation energies of H₂'s reaction with dangling bonds and of the H's loss, with zero-point terms, HSE06 was 0.35 eV off on average (16% of their size). That missed our marks, but beat predicting no change between like cases. The others' mean misses were: HISS 0.36 eV (17%), r²SCAN 0.39 eV (18%). At the Si and Ge of a channel, its barriers counted from H₂ in the gas were on average 0.33 eV too low (21%), and its energies to free an H atom 0.48 eV too high (18%). Some of the measured barriers count from H₂ dissolved in the oxide, which could move that first error by 0.1 eV (6%) either way. Those are all in Si, SiGe, SiC or SiO₂, and no other material's, passivant's or step's energy was checked."], "members": [{"member": "25%: a vacancy of O, with amorphous InGa₃Zn₂O₈", "note": "In r²SCAN another route's end, with the products placed otherwise, lies 0.08 eV under this one's, so the barrier from there is that much higher. The two paths differ in whether O82–Al149 changes, so some of the functionals' spread may come from that.", "HSE06": 0.52, "HISS": 0.53, "r²SCAN": 0.54, "r²SCAN+rVV10": 0.55, "RPBE": 0.59}, {"member": "50%: a vacancy of O, with amorphous InGaZnO₄", "note": "In HSE06 and r²SCAN an atom over 5 Å away moves by over 0.4 Å between the ends, so the energies may include a change in the stack itself. The two paths differ in whether In21–O72 and O139–Al141 change, so some of the functionals' spread may come from that.", "HSE06": 1.11, "HISS": 1.22, "r²SCAN": 1.12, "r²SCAN+rVV10": 1.14, "RPBE": 1.05}, {"member": "75%: a vacancy of O, with amorphous In₃GaZn₂O₈", "note": "The two paths differ in whether Ga11–Al164 changes, so some of the functionals' spread may come from that.", "HSE06": 1.04, "HISS": 1.01, "r²SCAN": 1.0, "r²SCAN+rVV10": 1.02, "RPBE": 1.24}], "agreement": {"margin": 0.05, "all methods": {"on_each_member's_sign": {"agree": 3, "disagree": 0}, "on_each_pair's_order": {"agree": 2, "disagree": 1}}, "HISS against HSE06": {"on_each_member's_sign": {"agree": 3, "disagree": 0}, "on_each_pair's_order": {"agree": 3, "disagree": 0}, "mean_difference": 0.03, "mean_absolute_difference_as_percent_of_the_mean_size": 5.6, "mean_absolute_difference_in_changes_between_members_as_percent_of_their_mean_size": 23.7}, "r²SCAN against HSE06": {"on_each_member's_sign": {"agree": 3, "disagree": 0}, "on_each_pair's_order": {"agree": 3, "disagree": 0}, "mean_difference": -0.00333, "mean_absolute_difference_as_percent_of_the_mean_size": 2.6, "mean_absolute_difference_in_changes_between_members_as_percent_of_their_mean_size": 10.2}, "r²SCAN+rVV10 against HSE06": {"on_each_member's_sign": {"agree": 3, "disagree": 0}, "on_each_pair's_order": {"agree": 3, "disagree": 0}, "mean_difference": 0.0133, "mean_absolute_difference_as_percent_of_the_mean_size": 3.0, "mean_absolute_difference_in_changes_between_members_as_percent_of_their_mean_size": 8.5}, "RPBE against HSE06": {"on_each_member's_sign": {"agree": 3, "disagree": 0}, "on_each_pair's_order": {"agree": 2, "disagree": 1}, "mean_difference": 0.07, "mean_absolute_difference_as_percent_of_the_mean_size": 12.4, "mean_absolute_difference_in_changes_between_members_as_percent_of_their_mean_size": 44.1}}}, {"quantity": "the reverse barrier, in eV", "methods_and_checks": ["Plane-wave PAW DFT, with waves that fade out about a cutoff of 510 eV and end at 561, the one k-point (¼, ¼, ¼) and 0.01 eV of Gaussian smearing. A learned potential proposed each route, and r²SCAN and HSE06 each relaxed its ends and its elastic band, unless a member's note says otherwise. The other hybrids are single points on HSE06's path, and the other functionals on r²SCAN's. Each member has its own lowest route, so the partner atoms can differ, as well as what the series changes. A route has a start and an end. Each is this route's own local minimum, with the reactants or the products side by side, and their lowest form can lie well under it. A site alone was relaxed once from the clean stack's structure, with no search for lower forms. Against 10 measured activation energies of H₂'s reaction with dangling bonds and of the H's loss, with zero-point terms, HSE06 was 0.35 eV off on average (16% of their size). That missed our marks, but beat predicting no change between like cases. The others' mean misses were: HISS 0.36 eV (17%), r²SCAN 0.39 eV (18%). At the Si and Ge of a channel, its barriers counted from H₂ in the gas were on average 0.33 eV too low (21%), and its energies to free an H atom 0.48 eV too high (18%). Some of the measured barriers count from H₂ dissolved in the oxide, which could move that first error by 0.1 eV (6%) either way. Those are all in Si, SiGe, SiC or SiO₂, and no other material's, passivant's or step's energy was checked."], "members": [{"member": "25%: a vacancy of O, with amorphous InGa₃Zn₂O₈", "note": "In r²SCAN another route's end, with the products placed otherwise, lies 0.08 eV under this one's, so the barrier from there is that much higher. The two paths differ in whether O82–Al149 changes, so some of the functionals' spread may come from that.", "HSE06": 0.87, "HISS": 1.04, "r²SCAN": 0.83, "r²SCAN+rVV10": 0.82, "RPBE": 0.67}, {"member": "50%: a vacancy of O, with amorphous InGaZnO₄", "note": "In HSE06 and r²SCAN an atom over 5 Å away moves by over 0.4 Å between the ends, so the energies may include a change in the stack itself. The two paths differ in whether In21–O72 and O139–Al141 change, so some of the functionals' spread may come from that.", "HSE06": 1.23, "HISS": 1.5, "r²SCAN": 1.17, "r²SCAN+rVV10": 1.16, "RPBE": 0.83}, {"member": "75%: a vacancy of O, with amorphous In₃GaZn₂O₈", "note": "The two paths differ in whether Ga11–Al164 changes, so some of the functionals' spread may come from that.", "HSE06": 1.75, "HISS": 1.92, "r²SCAN": 1.72, "r²SCAN+rVV10": 1.72, "RPBE": 1.59}], "agreement": {"margin": 0.05, "all methods": {"on_each_member's_sign": {"agree": 3, "disagree": 0}, "on_each_pair's_order": {"agree": 3, "disagree": 0}}, "HISS against HSE06": {"on_each_member's_sign": {"agree": 3, "disagree": 0}, "on_each_pair's_order": {"agree": 3, "disagree": 0}, "mean_difference": 0.203, "mean_absolute_difference_as_percent_of_the_mean_size": 15.8, "mean_absolute_difference_in_changes_between_members_as_percent_of_their_mean_size": 11.4}, "r²SCAN against HSE06": {"on_each_member's_sign": {"agree": 3, "disagree": 0}, "on_each_pair's_order": {"agree": 3, "disagree": 0}, "mean_difference": -0.0433, "mean_absolute_difference_as_percent_of_the_mean_size": 3.4, "mean_absolute_difference_in_changes_between_members_as_percent_of_their_mean_size": 3.4}, "r²SCAN+rVV10 against HSE06": {"on_each_member's_sign": {"agree": 3, "disagree": 0}, "on_each_pair's_order": {"agree": 3, "disagree": 0}, "mean_difference": -0.05, "mean_absolute_difference_as_percent_of_the_mean_size": 3.9, "mean_absolute_difference_in_changes_between_members_as_percent_of_their_mean_size": 4.5}, "RPBE against HSE06": {"on_each_member's_sign": {"agree": 3, "disagree": 0}, "on_each_pair's_order": {"agree": 3, "disagree": 0}, "mean_difference": -0.253, "mean_absolute_difference_as_percent_of_the_mean_size": 19.7, "mean_absolute_difference_in_changes_between_members_as_percent_of_their_mean_size": 27.3}}}, {"quantity": "the reaction energy, in eV", "methods_and_checks": ["Plane-wave PAW DFT, with waves that fade out about a cutoff of 510 eV and end at 561, the one k-point (¼, ¼, ¼) and 0.01 eV of Gaussian smearing. A learned potential proposed each route, and r²SCAN and HSE06 each relaxed its ends and its elastic band, unless a member's note says otherwise. The other hybrids are single points on HSE06's path, and the other functionals on r²SCAN's. Each member has its own lowest route, so the partner atoms can differ, as well as what the series changes. A route has a start and an end. Each is this route's own local minimum, with the reactants or the products side by side, and their lowest form can lie well under it. A site alone was relaxed once from the clean stack's structure, with no search for lower forms. Against 10 measured activation energies of H₂'s reaction with dangling bonds and of the H's loss, with zero-point terms, HSE06 was 0.35 eV off on average (16% of their size). That missed our marks, but beat predicting no change between like cases. The others' mean misses were: HISS 0.36 eV (17%), r²SCAN 0.39 eV (18%). At the Si and Ge of a channel, its barriers counted from H₂ in the gas were on average 0.33 eV too low (21%), and its energies to free an H atom 0.48 eV too high (18%). Some of the measured barriers count from H₂ dissolved in the oxide, which could move that first error by 0.1 eV (6%) either way. Those are all in Si, SiGe, SiC or SiO₂, and no other material's, passivant's or step's energy was checked."], "members": [{"member": "25%: a vacancy of O, with amorphous InGa₃Zn₂O₈", "note": "In r²SCAN another route's end, with the products placed otherwise, lies 0.08 eV under this one's, so the barrier from there is that much higher. The two paths differ in whether O82–Al149 changes, so some of the functionals' spread may come from that.", "HSE06": -0.36, "HISS": -0.5, "r²SCAN": -0.29, "r²SCAN+rVV10": -0.27, "RPBE": -0.08}, {"member": "50%: a vacancy of O, with amorphous InGaZnO₄", "note": "In HSE06 and r²SCAN an atom over 5 Å away moves by over 0.4 Å between the ends, so the energies may include a change in the stack itself. The two paths differ in whether In21–O72 and O139–Al141 change, so some of the functionals' spread may come from that.", "HSE06": -0.12, "HISS": -0.28, "r²SCAN": -0.05, "r²SCAN+rVV10": -0.02, "RPBE": 0.22}, {"member": "75%: a vacancy of O, with amorphous In₃GaZn₂O₈", "note": "The two paths differ in whether Ga11–Al164 changes, so some of the functionals' spread may come from that.", "HSE06": -0.71, "HISS": -0.9, "r²SCAN": -0.73, "r²SCAN+rVV10": -0.7, "RPBE": -0.35}], "agreement": {"margin": 0.05, "all methods": {"on_each_member's_sign": {"agree": 2, "disagree": 1}, "on_each_pair's_order": {"agree": 3, "disagree": 0}}, "HISS against HSE06": {"on_each_member's_sign": {"agree": 3, "disagree": 0}, "on_each_pair's_order": {"agree": 3, "disagree": 0}, "mean_difference": -0.163, "mean_absolute_difference_as_percent_of_the_mean_size": 41.2, "mean_absolute_difference_in_changes_between_members_as_percent_of_their_mean_size": 8.5}, "r²SCAN against HSE06": {"on_each_member's_sign": {"agree": 2, "disagree": 0, "too_close_to_tell": 1}, "on_each_pair's_order": {"agree": 3, "disagree": 0}, "mean_difference": 0.04, "mean_absolute_difference_as_percent_of_the_mean_size": 13.4, "mean_absolute_difference_in_changes_between_members_as_percent_of_their_mean_size": 15.3}, "r²SCAN+rVV10 against HSE06": {"on_each_member's_sign": {"agree": 2, "disagree": 0, "too_close_to_tell": 1}, "on_each_pair's_order": {"agree": 3, "disagree": 0}, "mean_difference": 0.0667, "mean_absolute_difference_as_percent_of_the_mean_size": 16.8, "mean_absolute_difference_in_changes_between_members_as_percent_of_their_mean_size": 15.3}, "RPBE against HSE06": {"on_each_member's_sign": {"agree": 2, "disagree": 1}, "on_each_pair's_order": {"agree": 3, "disagree": 0}, "mean_difference": 0.327, "mean_absolute_difference_as_percent_of_the_mean_size": 82.4, "mean_absolute_difference_in_changes_between_members_as_percent_of_their_mean_size": 13.6}}}]}